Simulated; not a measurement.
{"formula": "TlPb2NpBr8", "space_group": "P2/m", "property": "band gap", "method": {"name": "HSE06, without phonons or spin–orbit coupling", "program": "dft", "known_error": "We have no test on such magnets, and in our tests on four magnetic dioxides of actinides HSE06 missed the measured gap by 0.3 eV on average."}, "notes": ["The least direct gap is taken within one spin.", "HSE06's band edges were sought on its k-mesh, at points where the ground state's bands lie at or near their edges, and where its own levels pointed to a narrower gap. So a place that symmetry doesn't fix is usually taken from those bands, and is only rough.", "Spin–orbit coupling, which is left out, splits a partly filled f shell, and may change this gap markedly.", "Coordinates of k are in the reciprocal axes of the conventional cell.", "The remaining notes are on the crystal's structure and ground state.", "A partly filled 5f shell has several states in r²SCAN, and a calculation can end in one that is up to 0.1 eV per atom above the lowest, with another gap and another ranking of the magnetic orders.", "The ground state's moments on neptunium are the spins alone, without the orbital moments that spin–orbit coupling brings. The real moments on neptunium, and their order, may be quite different, or they may vanish.", "r²SCAN puts the filled 5f levels of neptunium too high and the empty ones too low, so the real gap may be much wider than r²SCAN's, as it was by 1.5 to 2 eV in our tests of three dioxides.", "r²SCAN+rVV10 can choose the wrong magnetic order, or give one to a crystal that really has none."], "caution": "The crystal's structure or ground state is in some doubt; see the notes after the results.", "values": {"band_gap_eV": 3.11, "gap_type": "indirect", "valence_top_at": "zone-boundary point k = (0.5, 0.5, 0)", "conduction_bottom_at": "near k = (0.33, 0, 0)", "least_direct_gap_eV": 3.16, "least_direct_gap_at": "zone-boundary point k = (0.5, 0, 0)", "band_gap_with_spin_orbit_eV": null}, "structure": {"cell": {"a": 6.912, "b": 9.102, "c": 7.038, "beta": 90.63}, "sites": [["Tl", "1a", 0, 0, 0], ["Pb", "2l", 0.5, 0.2465, 0.5], ["Np", "1b", 0, 0.5, 0], ["Br", "2m", 0.255, 0, 0.6208], ["Br", "2n", 0.234, 0.5, 0.6571], ["Br", "4o", 0.2595, 0.276, 0.1405]], "relaxed_in": "r²SCAN+rVV10", "starting_structure": "a calculated one from the Alexandria database"}, "ground_state": {"method": "r²SCAN+rVV10", "program": "dft", "energy_above_hull_meV_per_atom": 83, "band_gap_eV": 1.84, "band_gap_with_spin_orbit_eV": 1.2, "magnetic_order": "ferromagnetic", "kind_of_order_is_decided_in_this_method": false}, "notes_on_the_results": {"notes": ["Both edges belong to the majority spin.", "HSE06 with spin–orbit coupling isn't set up here for magnets. The change that the coupling makes in r²SCAN+rVV10 would leave a gap of 2.47 eV, but what it does to this partly filled shell there needn't hold in HSE06.", "The remaining notes are on the crystal's structure and ground state.", "The magnetic order is undecided, since the lowest states are too close to rank with confidence."]}, "run_times": {"this_property": ["HSE06 single point with band energies (12 atoms, 3×3×3 k-mesh, bands at 9 k-points, spin-polarised): 12 min on 16 vCPUs (Intel Xeon).", "HSE06 single point with band energies (12 atoms, 3×3×3 k-mesh, bands at 9 k-points, spin-polarised): 7.9 min on 32 vCPUs (Intel Xeon).", "PBEsol+U single point, 2 runs (12 atoms, 8 k-points, spin-polarised): 25 to 54 s each on 4 vCPUs (Intel Xeon).", "PBEsol+U search for the lowest filling of the orbitals (12 atoms, 8 k-points, spin-polarised, light settings): 41 s on 4 vCPUs (Intel Xeon).", "Together these used 7.5 vCPU-hours."]}}